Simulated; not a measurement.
{"formula": "NaNO2", "space_group": "Imm2", "property": "the electronic and static permittivities, Born charges and optical vibrations at Γ", "method": {"name": "the dielectric response, starting from the crystal as relaxed in LDA", "program": "our DFT code", "run_in": "LDA", "as_run": ["Our DFT code calculated the response to a field and the vibrations at Γ by perturbation theory in LDA, for the relaxed crystal."], "by_quantity": ["birefringence: LDA, of the electrons alone, at long wavelengths; in size", "refractive index: LDA, of the electrons alone, at long wavelengths"], "in_general": "Perturbation theory gives the electronic permittivity and, except in most magnets, the Born charges. Where it can't take the ground state's functional, another stands in. Harmonic vibrations give the ions' part. Against measurements, r²SCAN's electronic permittivity was typically 5% off (HSE06's 2%), at worst 31% high or 66% low, and the top frequency 3%. Across 120 crystals, r²SCAN's static permittivity was typically 4% off below 20, and 21% above. Our DFT code gives the electrons' response and force constants. A repeat uses VASP. Our own scripts take slopes where runs give only forces or Berry phases, impose symmetry and sum rules, find the modes, and apply Gonze and Lee's formulas."}, "notes": ["Our DFT code calculated the response to a field and the vibrations at Γ by perturbation theory in LDA, for the relaxed crystal."], "structure": {"cell": {"a": 3.384, "b": 5.308, "c": 5.373}, "sites": [["Na", "2a", 0, 0, 0], ["N", "2a", 0, 0, 0.4609], ["O", "4d", 0, 0.1977, 0.5866]], "relaxed_in": "LDA", "starting_structure": "a measured one from the Crystallography Open Database"}, "values": {"electronic_permittivity": 2.4, "static_permittivity": 4.6, "refractive_index": 1.551, "birefringence": 0.322, "lowest_optical_vibration_at_Γ_in_cm⁻¹": 148, "highest_vibration_at_Γ_without_the_longitudinal_shift_in_cm⁻¹": 1368, "highest_vibration_at_Γ_with_the_longitudinal_shift_in_cm⁻¹": 1405}, "notes_on_the_results": {"notes": ["Electronic permittivity ε∞, with the ions held: 1.96 along a, 2.97 along b and 2.29 along c, with a mean of 2.40. Well below the gap and above the vibrations, the mean gives a refractive index of 1.551, and the birefringence is 0.322.", "Born charges in e, as means over directions: Na +1.09, N +0.89 (principal values −0.11, +0.19 and +2.59), O −0.99 (principal values −2.04, −0.48 and −0.46). For a shift and a field along c they are +1.04, +0.19 and −0.62.", "Static permittivity, with the ions free and the cell held: 3.93 along a, 6.15 along b and 3.66 along c, with a mean of 4.58. Of the 2.18 that the ions add to the mean, 0.61 comes from the vibration at 226 cm⁻¹ (kinetic energy 53% Na and 45% O), 0.56 from that at 178 cm⁻¹ (60% Na and 32% N) and 0.45 from that at 234 cm⁻¹ (67% Na and 24% O). The lowest vibration that adds 0.1 or more is at 167 cm⁻¹ (72% O, 14% N and 14% Na), and adds 0.25. The polar vibrations' mean frequency, weighted by what each adds and taken over inverse squares, is 213 cm⁻¹.", "Optical vibrations at Γ, without the longitudinal shift, in cm⁻¹: 148, 167*, 178*, 226*, 234*, 262*, 841*, 1276*, 1368*. Those marked * are infrared-active. The lowest one's kinetic energy is 100% O, and the highest one's 52% N and 48% O. With the field that a long polar wave brings, the highest frequency in any direction is 1405 cm⁻¹, and that vibration's kinetic energy is 60% N and 39% O."]}, "run_times": {"this_calculation": ["Our DFT code, LDA DFPT Γ-point phonons, permittivity and Born charges with their ground state (4 atoms, 320 k-points, 640-point k-mesh for the field's response in a reduced basis): 54 s on 4 vCPUs (Intel Xeon)."]}}